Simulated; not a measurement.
{"formula": "CuAl2(SeO3)4", "space_group": "P2_1/c", "property": "magnetic ground state among collinear orders", "method": {"name": "r²SCAN+rVV10", "program": "dft", "known_error": "On insulators without a U in our tests, it told rightly whether a magnet has a net moment or is an antiferromagnet in 124 of 135, missed measured ordered moments by 0.4 μB on average, and gave an order to 9 of 22 that really have none. Its competing phases and elements may have used any of our builds. Put on one zero, their energies agreed within 0.13 meV per atom in nine of ten, but about one magnetic run in fifty ended in another state."}, "notes": ["The moments are spins alone, and a site's is that within a sphere whose radius is about 0.4 of its atom's shortest bond.", "A label such as Cu1 counts that element's sites, in the structure's order.", "r²SCAN binds monovalent Cu in oxides too weakly against divalent Cu and the metal, by about 0.1 eV for each Cu atom in our test against measurement. So it makes Cu₂O unstable against CuO and Cu, though the real one is stable.", "Without a U, the gap in r²SCAN+rVV10 of a compound with moments on an open d shell can be several times too narrow."], "caution": "Some of these results are doubtful; see the notes after them.", "values": {"magnetic_order": "antiferromagnetic", "kind_of_order_is_decided_in_this_method": false, "net_moment_μB_per_formula_unit": 0.0, "site_moments_μB": {"Cu1": [0.69, -0.69], "Cu2": [0.69, -0.69], "O1": [0.05, -0.05], "O4": [0.07, -0.07], "O9": [0.07, -0.07], "O12": [0.05, -0.05]}, "list_of_orders": [{"order": "the ground state's order (spins opposed in none of the Cu1–Cu1 pairs at 4.50 Å, all at 7.67 Å, all of the Cu2–Cu2 pairs at 7.67 Å and all of the Cu1–Cu2 pairs at 8.32 Å)", "energy_meV_per_magnetic_atom": -0.4}, {"order": "spins opposed in none of the Cu1–Cu1 pairs at 4.50 Å, all at 7.67 Å, all of the Cu2–Cu2 pairs at 7.67 Å and half of the Cu1–Cu2 pairs at 8.32 Å", "energy_meV_per_magnetic_atom": -0.3}, {"order": "spins opposed in none of the Cu1–Cu1 pairs at 4.50 Å, half at 7.67 Å, half of the Cu2–Cu2 pairs at 7.67 Å and all of the Cu1–Cu2 pairs at 8.32 Å", "energy_meV_per_magnetic_atom": -0.3}, {"order": "spins opposed in all of the Cu1–Cu1 pairs at 4.50 Å, half at 7.67 Å, half of the Cu2–Cu2 pairs at 7.67 Å and all of the Cu1–Cu2 pairs at 8.32 Å", "energy_meV_per_magnetic_atom": -0.3}, {"order": "parallel spins", "energy_meV_per_magnetic_atom": 0}]}, "structure": {"cell": {"a": 16.631, "b": 4.501, "c": 14.659, "beta": 115.49}, "sites": [["Cu", "2a", 0, 0, 0], ["Cu", "2b", 0.5, 0, 0], ["Al", "4e", 0.0771, 0.0866, 0.728], ["Al", "4e", 0.4215, 0.6077, 0.1537], ["Se", "4e", 0.1075, 0.6115, 0.9012], ["Se", "4e", 0.1812, 0.5742, 0.6643], ["Se", "4e", 0.3184, 0.1, 0.9886], ["Se", "4e", 0.3935, 0.1355, 0.2977], ["O", "4e", 0.0089, 0.744, 0.3962], ["O", "4e", 0.0398, 0.1081, 0.2981], ["O", "4e", 0.0946, 0.6958, 0.1472], ["O", "4e", 0.1285, 0.0819, 0.0475], ["O", "4e", 0.1414, 0.6187, 0.3472], ["O", "4e", 0.1745, 0.1886, 0.2446], ["O", "4e", 0.3224, 0.6768, 0.5703], ["O", "4e", 0.3572, 0.0931, 0.7111], ["O", "4e", 0.3694, 0.5573, 0.4213], ["O", "4e", 0.4074, 0.1846, 0.5598], ["O", "4e", 0.4589, 0.5822, 0.7568], ["O", "4e", 0.4934, 0.2242, 0.8871]], "relaxed_in": "r²SCAN+rVV10", "starting_structure": "a guess, made by putting other elements into another crystal's structure, and relaxing or resizing it with learned potentials"}, "ground_state": {"method": "r²SCAN+rVV10", "program": "dft", "energy_above_hull_meV_per_atom": 5}, "notes_on_the_results": {"notes": ["By their coarse meshes of k-points, the list's energies can be several meV off.", "The lowest orders that were compared lie within 1 meV per magnetic atom of each other, so in this method the crystal would order only below about 10 K, if at all, unless other pairs of spins couple more strongly.", "The magnetic order is undecided, since the lowest states are too close to rank with confidence. One of them has a net moment of 1.0 μB per formula unit, and the values are for another. Spins are parallel out to 4.50 Å, and opposed in all of the Cu1–Cu1 pairs at 7.67 Å and in all of the Cu2–Cu2 pairs at 7.67 Å. The spins form alternating (1 0 −1) layers, 6.6 Å apart.", "This is the lowest state found from 15 collinear starts. The list's distances and energies, per Cu, are from rougher runs with fewer k-points, on the structure relaxed from parallel spins. With the full k-points, and relaxed only where that promised a gain, this state lies 0.4 meV per Cu below parallel spins. Relaxing this order promised next to no gain, so its structure is the one to which the parallel start relaxed. The gap depends on the order: in r²SCAN+rVV10 and on the same k-points, another state, with a net moment of 1.0 μB per formula unit, has a gap that is 0.15 eV narrower. The list leaves out further states, from −0.3 up."]}}